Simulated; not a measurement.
{"formula": "SrLaO2(O2)", "space_group": "Cm", "property": "electronic permittivity and Born charges", "method": {"name": "HSE06 perturbation theory, with the ions held, on the structure from r²SCAN, in its magnetic order", "program": "dft", "known_error": "In our tests of HSE06 on 15 magnetic insulators, beside four in which it gave no value or didn't finish, the electronic permittivity was typically 6% from the measured one, and no crystal's mean error was much over 10%, except in two compounds of Eu, whose values were 20 and 51% too high."}, "notes": ["The indices and the reflectance, at normal incidence, hold well below the gap and above the vibrations, and the polarisability is by Clausius and Mossotti's relation. A single permittivity is a mean over directions, and the single index and the reflectance follow from the mean electronic permittivity. The principal indices are listed lowest first, and the birefringence is their spread.", "Tensors have x along a and y in the plane of a and b, and a Born tensor is that of the atom at its site's listed position, with a row for each direction of the field. An element's sites are numbered in the structure's order.", "The structure's stability wasn't tested in HSE06.", "The remaining notes are on the crystal's structure and ground state.", "Where the moments lie on non-metals, the gap in r²SCAN can be far narrower than a hybrid functional's.", "r²SCAN can choose the wrong magnetic order, or give one to a crystal that really has none."], "caution": "Some of these results are doubtful; see the notes after them.", "values": {"electronic_permittivity": 3.36, "refractive_index": 1.83, "principal_refractive_indices": [1.778, 1.808, 1.912], "birefringence": 0.134, "reflectance_below_the_gap": 0.087, "electronic_polarisability_Å3_per_formula_unit": 10.5, "electronic_permittivity_tensor": [[3.43, 0, -0.25], [0, 3.27, 0], [-0.25, 0, 3.38]], "born_charges_e": [{"site": "Sr", "mean": 2.4, "tensor": [[2.38, 0, -0.01], [0, 2.38, 0], [0.05, 0, 2.44]]}, {"site": "La", "mean": 3.8, "tensor": [[3.93, 0, 0.03], [0, 3.96, 0], [0.13, 0, 3.52]]}, {"site": "O1", "mean": -2.49, "tensor": [[-2.9, 0, 0.06], [0, -3.09, 0], [0, 0, -1.48]]}, {"site": "O2", "mean": -2.26, "tensor": [[-1.96, 0, 0.17], [0, -2.06, 0], [-0.02, 0, -2.75]]}, {"site": "O3", "mean": -0.72, "tensor": [[-0.7, 0, -0.11], [0, -0.54, 0], [-0.04, 0, -0.93]]}, {"site": "O4", "mean": -0.74, "tensor": [[-0.76, 0, -0.14], [0, -0.66, 0], [-0.12, 0, -0.8]]}]}, "structure": {"cell": {"a": 6.924, "b": 4.14, "c": 7.007, "beta": 97.97}, "sites": [["Sr", "2a", 0, 0, 0], ["La", "2a", 0.3975, 0, 0.418], ["O", "2a", 0.0513, 0, 0.3739], ["O", "2a", 0.3538, 0, 0.0932], ["O", "2a", 0.6332, 0, 0.7701], ["O", "2a", 0.7708, 0, 0.654]], "relaxed_in": "r²SCAN", "starting_structure": "a calculated one from the Alexandria database"}, "ground_state": {"method": "r²SCAN", "program": "dft", "energy_above_hull_meV_per_atom": 90, "magnetic_order": "ferromagnetic", "kind_of_order_is_decided_in_this_method": false}, "notes_on_the_results": {"notes": ["Where the gap without exact exchange is narrow or closed, as it is here, HSE06's electronic permittivity can be far off.", "The remaining notes are on the crystal's structure and ground state.", "The magnetic order is undecided, since the lowest states are too close to rank with confidence.", "The gap depends on the order: in r²SCAN and on the same k-points, another state, with opposed spins and no net moment, has a gap that is 0.13 eV wider."]}, "run_times": {"this_property": ["HSE06 single point (6 atoms, 96 k-points, spin-polarised): 35 s on 16 vCPUs (AMD EPYC).", "HSE06 DFPT permittivity and Born charges with their ground state (6 atoms, 96 k-points, spin-polarised): 17 min on 16 vCPUs (AMD EPYC).", "Together these used 4.7 vCPU-hours."]}}